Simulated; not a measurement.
{"formula": "BaGeSi", "space_group": "P2_13", "property": "band gap", "method": {"name": "HSE06, without phonons or spin–orbit coupling, but for the values that name the coupling", "program": "dft", "known_error": "In our tests on 27 semiconductors to which it gave under 1 eV, HSE06 missed the measured gap by 0.2 eV on average."}, "notes": ["HSE06's band edges were sought on its k-mesh, at points where the ground state's bands lie at or near their edges, and where its own levels pointed to a narrower gap. So a place that symmetry doesn't fix is usually taken from those bands, and is only rough.", "The change that spin–orbit coupling makes to the gap is from HSE06 made self-consistent with it.", "Coordinates of k are in the reciprocal axes of the conventional cell."], "structure": {"cell": {"a": 6.841}, "sites": [["Ba", "4a", 0.1216, 0.1216, 0.1216], ["Ge", "4a", 0.421, 0.421, 0.421], ["Si", "4a", 0.8277, 0.8277, 0.8277]], "relaxed_in": "r²SCAN", "starting_structure": "a calculated one from the Materials Project"}, "values": {"band_gap_eV": 0.43, "gap_type": "indirect, but nearly direct", "valence_top_at": "near k = (0.28, 0, 0)", "conduction_bottom_at": "near k = (0.24, 0, 0)", "least_direct_gap_eV": 0.45, "least_direct_gap_at": "near k = (0.28, 0, 0)", "band_gap_with_spin_orbit_eV": 0.42, "least_direct_gap_with_spin_orbit_eV": 0.44}, "ground_state": {"method": "r²SCAN", "program": "dft", "energy_above_hull_meV_per_atom": 46, "band_gap_eV": 0.28, "magnetic_order": "none"}, "notes_on_the_results": {"notes": ["At their nearest, the two edges' k-points lie 0.03 Å⁻¹ apart."]}, "run_times": {"this_property": ["HSE06 single point with band energies, 3 runs (12 atoms, 54 k-points): from 26 s (bands at 4 k-points) to 33 s (bands at 6 k-points) on 16 vCPUs (AMD EPYC), summing to 89 s.", "r²SCAN+SOC single point with band energies (12 atoms, 54 k-points, with a search for the band edges over many further k-points): 16 s on 16 vCPUs (AMD EPYC).", "HSE06 single point with band energies, 3 runs (12 atoms, 32 k-points): from 17 s (bands at 3 k-points) to 55 s (bands at 9 k-points) on 16 vCPUs (AMD EPYC), summing to 1.8 min.", "HSE06+SOC single point with band energies, 3 runs (12 atoms, 32 k-points): from 84 s (bands at 2 k-points) to 3.6 min (bands at 10 k-points) on 32 vCPUs, summing to 7.6 min.", "Together these used 5.0 vCPU-hours."]}}